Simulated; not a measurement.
{"material": "PbZrO₃/BaZr₀.₅Ge₀.₅O₃ on BaZr₀.₅Ge₀.₅O₃(001)", "family": "junctions of perovskite oxides", "design": {"substrate": "BaZr0.5Ge0.5O3", "face": "001", "first": "PbZrO3", "second": "BaZr0.5Ge0.5O3"}, "junction": "PbZrO₃/BaZr₀.₅Ge₀.₅O₃ on BaZr₀.₅Ge₀.₅O₃(001)", "structure": "perovskite", "substrate": "BaZr₀.₅Ge₀.₅O₃", "face": "(001)", "method": {"program": "dft", "version": "0.2.0 for most permittivities and relaxations of superlattices", "settings": "PAW at 520 eV. Each layer is relaxed in r²SCAN as a strained bulk crystal. Its band edges are those of a dielectric-dependent hybrid, which is PBE0 with its share of exact exchange set once to the inverse of the layer's electronic permittivity in r²SCAN. r²SCAN adds the shifts from a finer k-mesh and from spin–orbit coupling. The potentials at the atoms of an r²SCAN superlattice line up the two layers, whose middles are held while the interfaces relax, and the barriers are the mean of its two interfaces'."}, "check_against_measurements": {"summary": "The barrier for holes was compared with five measured junctions (Schafranek et al., 2011; Treske et al., 2015; Baniecki et al., 2017; Kim et al., 2019; Hoffmann et al., 2026), which are too few for a verdict. Two of the five are photoemission values that their authors think 0.3 and 0.4 eV too small, and two more junctions were left out since laboratories disagree. Its mean error was 0.58 eV in a value, more than the measured values' mean size of 0.34 eV, and 0.43 eV in a change between two junctions, which beats predicting no change (0.73 eV) only through one of the five. Two barriers calculated as 1.1 eV were measured as 0.16 and 0.30 eV, and one calculated as −0.54 eV as 0.15 eV. HSE06, which hadn't been chosen beforehand, did better on the same five, with 0.37 eV in a value and 0.16 eV in a change. The barrier for electrons did worse than predicting no change, with a mean error of 1.2 eV on six junctions, whose values were derived from valence offsets and gaps, or from tunnelling fits that their authors call underestimates (Kim et al., 2017 and 2019; Cho et al., 2021). Alloys and the gaps are unchecked.", "properties": {"barrier for holes": {"bar": "missed, with too few cases, an error in a change of 0.43 eV, against a bar of 0.35 and 0.73 for predicting no change, and an error in a value of 0.58 eV, against a bar of 0.17", "least_change_taken_as_resolved": "0.75 eV"}}, "failed": {"barrier for electrons": "an error in a change of 0.83 eV, against a bar of 0.13 and 0.27 for predicting no change"}}, "warnings": "An alloy is one small ordered cell, the interfaces are undoped, and the atoms don't vibrate. Whether a layer could be grown, or would relax its strain, separate or take another structure, is untested. Each bulk layer keeps a centre of inversion, so a ferroelectric is calculated unpolarised. The superlattice's free planes can polarise. In five junctions with a titanate, barring their moves in the plane changed the r²SCAN line-up by up to 0.05 eV. Relaxed in the DFT code's r²SCAN, eleven alloys' lattice constants lay from 0.1% below to 0.8% above the interpolated ones, so an alloy's strains can be out by that much. Two B cations in equal amounts are in rock-salt order, whose gap may be far from a random alloy's. The layers share an AO plane at one interface and a BO₂ plane at the other, and the barriers are the mean of the two. Those planes leave no charge even where the cations' valences differ, so any electron gas is left out.", "definitions": "The barrier for electrons is the second layer's conduction edge less the first's, and that for holes is the first's valence edge less the second's. Of the four methods, the last is the result, and the only one that the check against measurements speaks of. The substrate only sets the lattice in the plane. Strain is positive under tension, against a lattice that in an alloy is interpolated linearly between calculated ones.", "barriers_from_the_first_layer_into_the_second_eV": {"r²SCAN": {"electrons": 0.795, "holes": 0.504}, "HSE06": {"electrons": 0.986, "holes": 0.853}, "dielectric-dependent hybrid": {"electrons": 1.123, "holes": 1.078}, "that hybrid with spin–orbit coupling": {"electrons": 1.493, "holes": 1.066}}, "calculated_alignment": "straddling (type I)", "layers": [{"material": "PbZrO₃", "is_an_ordered_model_of_an_alloy": false, "strains_along_the_cell_vectors_in_the_plane_percent": [-1.74, -1.74], "principal_strains_in_the_plane_percent": [-1.74, -1.74], "strain_along_the_growth_percent": 1.64, "mean_bonds_A": {"Zr–O": 2.098}, "mean_B_O_B_angles_degrees": {"in the plane": 154.8, "across the plane": 160.5}, "electronic_permittivity_r2scan": 5.94, "share_of_exact_exchange": 0.168, "orbitals_of_the_edges_r2scan": {"valence": {"O 2p": 0.757, "Pb 6s": 0.234}, "conduction": {"O 2s": 0.145, "O 2p": 0.089, "Zr 4s": 0.011, "Zr 5s": 0.012, "Zr 4d": 0.055, "Pb 6p": 0.685}}, "gap_eV": {"r²SCAN": 3.111, "HSE06": 3.677, "dielectric-dependent hybrid": 3.801, "that hybrid with spin–orbit coupling": 3.438}, "structure_before_relaxing_A": {"symbols": ["O", "O", "O", "O", "O", "O", "O", "O", "O", "O", "O", "O", "Zr", "Zr", "Zr", "Zr", "Pb", "Pb", "Pb", "Pb"], "cell": [[5.744, 0.0, 0.0], [0.0, 5.744, 0.0], [0.0, 0.0, 8.354771]], "positions": [[1.2924, 1.5796, -0.208882], [4.1644, 1.2924, 0.208882], [1.5796, 4.4516, -0.208882], [4.4516, 4.1644, 0.208882], [0.287183, 0.0, 2.088693], [2.584817, 2.872, 2.088693], [1.2924, 1.5796, 4.386267], [4.1644, 1.2924, 3.968504], [1.5796, 4.4516, 4.386267], [4.4516, 4.1644, 3.968504], [-0.287183, 0.0, 6.266078], [3.159183, 2.872, 6.266078], [0.0, 0.0, 0.0], [2.872, 2.872, 0.0], [0.0, 0.0, 4.177386], [2.872, 2.872, 4.177386], [2.872, 0.0, 2.088693], [0.0, 2.872, 2.088693], [2.872, 0.0, 6.266078], [0.0, 2.872, 6.266078]]}, "structure_after_relaxing_A": {"symbols": ["O", "O", "O", "O", "O", "O", "O", "O", "O", "O", "O", "O", "Zr", "Zr", "Zr", "Zr", "Pb", "Pb", "Pb", "Pb"], "cell": [[5.744, 0.0, 0.0], [0.0, 5.744, 0.0], [0.0, 0.0, 8.40225]], "positions": [[1.167222, 1.702961, 8.150459], [4.039222, 1.169039, 0.251791], [1.704778, 4.574961, 8.150459], [4.576778, 4.041039, 0.251791], [0.35714, 0.05192, 2.100562], [2.51486, 2.92392, 2.100562], [1.167222, 1.702961, 4.452916], [4.039222, 1.169039, 3.949334], [1.704778, 4.574961, 4.452916], [4.576778, 4.041039, 3.949334], [5.38686, -0.05192, 6.301687], [3.22914, 2.82008, 6.301687], [0.0, 0.0, -0.0], [2.872, 2.872, -0.0], [0.0, 0.0, 4.201125], [2.872, 2.872, 4.201125], [2.863411, -0.101292, 2.100562], [0.008589, 2.770708, 2.100562], [2.880589, 0.101292, 6.301687], [-0.008589, 2.973292, 6.301687]]}}, {"material": "BaZr₀.₅Ge₀.₅O₃", "is_an_ordered_model_of_an_alloy": true, "strains_along_the_cell_vectors_in_the_plane_percent": [0.0, 0.0], "principal_strains_in_the_plane_percent": [0.0, 0.0], "strain_along_the_growth_percent": -0.78, "mean_bonds_A": {"Zr–O": 2.111, "Ge–O": 1.94}, "mean_B_O_B_angles_degrees": {"in the plane": 180.0, "across the plane": 180.0}, "electronic_permittivity_r2scan": 4.47, "share_of_exact_exchange": 0.224, "orbitals_of_the_edges_r2scan": {"valence": {"O 2p": 1.0}, "conduction": {"O 2s": 0.178, "O 2p": 0.124, "Zr 5s": 0.015, "Zr 4d": 0.319, "Ge 4s": 0.36}}, "gap_eV": {"r²SCAN": 4.41, "HSE06": 5.517, "dielectric-dependent hybrid": 6.003, "that hybrid with spin–orbit coupling": 5.997}, "structure_before_relaxing_A": {"symbols": ["O", "O", "O", "O", "O", "O", "O", "O", "O", "O", "O", "O", "Zr", "Ge", "Ge", "Zr", "Ba", "Ba", "Ba", "Ba"], "cell": [[5.744, 0.0, 0.0], [0.0, 5.744, 0.0], [0.0, 0.0, 8.123]], "positions": [[1.2924, 1.5796, -0.203081], [4.1644, 1.2924, 0.203081], [1.5796, 4.4516, -0.203081], [4.4516, 4.1644, 0.203081], [0.287191, 0.0, 2.03075], [2.584809, 2.872, 2.03075], [1.2924, 1.5796, 4.264581], [4.1644, 1.2924, 3.858419], [1.5796, 4.4516, 4.264581], [4.4516, 4.1644, 3.858419], [-0.287191, 0.0, 6.09225], [3.159191, 2.872, 6.09225], [0.0, 0.0, 0.0], [2.872, 2.872, 0.0], [0.0, 0.0, 4.0615], [2.872, 2.872, 4.0615], [2.872, 0.0, 2.03075], [0.0, 2.872, 2.03075], [2.872, 0.0, 6.09225], [0.0, 2.872, 6.09225]]}, "structure_after_relaxing_A": {"symbols": ["O", "O", "O", "O", "O", "O", "O", "O", "O", "O", "O", "O", "Zr", "Ge", "Ge", "Zr", "Ba", "Ba", "Ba", "Ba"], "cell": [[5.744, 0.0, 0.0], [0.0, 5.744, 0.0], [-4.3e-05, 0.0, 8.05983]], "positions": [[1.495689, 1.495737, 8.059821], [4.248267, 1.495734, 1.2e-05], [1.495689, 4.248266, 8.059818], [4.248267, 4.248263, 9e-06], [8e-06, -4e-06, 2.103871], [2.871971, 2.871996, 1.926044], [1.376246, 1.376266, 4.029927], [4.367711, 1.376263, 4.029906], [1.376246, 4.367737, 4.029923], [4.367711, 4.367734, 4.029903], [5.743949, 4e-06, 5.955959], [2.871986, 2.872004, 6.133786], [0.0, 0.0, 0.0], [2.872, 2.872, -0.0], [-2.2e-05, 0.0, 4.029915], [2.871978, 2.872, 4.029915], [2.871994, -3e-06, 2.01496], [-1.5e-05, 2.871997, 2.014955], [2.871963, 3e-06, 6.04487], [-2.8e-05, 2.872003, 6.044874]]}}], "superlattice": {"thicknesses_A": {"BaZr₀.₅Ge₀.₅O₃": 22.2, "PbZrO₃": 27.3}, "atoms_held": [1, 3, 6, 8, 11, 14, 17, 20, 23, 26, 29, 31, 34, 36, 39, 42, 45, 48, 51, 53, 56, 59, 63, 66, 70, 73, 76, 79, 82, 85, 89, 92, 95, 98, 102, 105, 108, 111, 115, 118], "structure_before_relaxing_A": {"symbols": ["O", "O", "O", "O", "O", "O", "O", "O", "O", "O", "O", "O", "O", "O", "O", "O", "O", "O", "O", "O", "O", "O", "O", "O", "O", "O", "O", "O", "O", "O", "O", "O", "O", "Zr", "Zr", "Zr", "Ge", "Ge", "Ge", "Ge", "Ge", "Zr", "Zr", "Zr", "Ba", "Ba", "Ba", "Ba", "Ba", "Ba", "Ba", "Ba", "Ba", "Ba", "Ba", "O", "O", "O", "O", "O", "O", "O", "O", "O", "O", "O", "O", "O", "O", "O", "O", "O", "O", "O", "O", "O", "O", "O", "O", "O", "O", "O", "O", "O", "O", "O", "O", "O", "O", "O", "O", "O", "O", "O", "Zr", "Zr", "Zr", "Zr", "Zr", "Zr", "Zr", "Zr", "Zr", "Zr", "Zr", "Zr", "Zr", "Pb", "Pb", "Pb", "Pb", "Pb", "Pb", "Pb", "Pb", "Pb", "Pb", "Pb", "Pb", "Pb"], "cell": [[5.744, 0.0, 0.0], [0.0, 5.744, 0.0], [-0.000118, 0.0, 49.471845]], "positions": [[1.495614, 1.495737, 49.471836], [1.495689, 1.495737, 8.059821], [1.495646, 1.495737, 16.119651], [4.248224, 1.495734, 8.059842], [4.248181, 1.495734, 16.119672], [1.495614, 4.248266, 49.471833], [1.495689, 4.248266, 8.059818], [1.495646, 4.248266, 16.119648], [4.248224, 4.248263, 8.059839], [4.248181, 4.248263, 16.119669], [8e-06, 5.743996, 2.103871], [5.743965, 5.743996, 10.163701], [5.743922, 5.743996, 18.223531], [2.871971, 2.871996, 1.926044], [2.871928, 2.871996, 9.985874], [2.871885, 2.871996, 18.045704], [1.376246, 1.376266, 4.029927], [1.376203, 1.376266, 12.089757], [1.37616, 1.376266, 20.149587], [4.367711, 1.376263, 4.029906], [4.367668, 1.376263, 12.089736], [4.367625, 1.376263, 20.149566], [1.376246, 4.367737, 4.029923], [1.376203, 4.367737, 12.089753], [1.37616, 4.367737, 20.149583], [4.367711, 4.367734, 4.029903], [4.367668, 4.367734, 12.089733], [4.367625, 4.367734, 20.149563], [5.743949, 4e-06, 5.955959], [5.743906, 4e-06, 14.015789], [2.871986, 2.872004, 6.133786], [2.871943, 2.872004, 14.193616], [2.8719, 2.872004, 22.253446], [0.0, -0.0, 0.0], [5.743957, -0.0, 8.05983], [5.743914, -0.0, 16.11966], [2.871957, 2.872, 8.05983], [2.871914, 2.872, 16.11966], [5.743978, -0.0, 4.029915], [5.743935, -0.0, 12.089745], [5.743892, -0.0, 20.149575], [2.871978, 2.872, 4.029915], [2.871935, 2.872, 12.089745], [2.871892, 2.872, 20.149575], [2.871994, 5.743997, 2.01496], [2.871951, 5.743997, 10.07479], [2.871908, 5.743997, 18.13462], [5.743985, 2.871997, 2.014955], [5.743942, 2.871997, 10.074785], [5.743899, 2.871997, 18.134615], [2.871963, 3e-06, 6.04487], [2.87192, 3e-06, 14.1047], [5.743972, 2.872003, 6.044874], [5.743929, 2.872003, 14.104704], [5.743886, 2.872003, 22.164534], [1.167104, 1.702961, 24.013304], [1.167104, 1.702961, 32.415554], [1.167104, 1.702961, 40.817804], [4.039104, 1.169039, 24.516886], [4.039104, 1.169039, 32.919136], [4.039104, 1.169039, 41.321386], [4.039222, 1.169039, 0.251791], [1.70466, 4.574961, 24.013304], [1.70466, 4.574961, 32.415554], [1.70466, 4.574961, 40.817804], [4.57666, 4.041039, 24.516886], [4.57666, 4.041039, 32.919136], [4.57666, 4.041039, 41.321386], [4.576778, 4.041039, 0.251791], [0.357022, 0.05192, 26.365657], [0.357022, 0.05192, 34.767907], [0.357022, 0.05192, 43.170157], [2.514742, 2.92392, 26.365657], [2.514742, 2.92392, 34.767907], [2.514742, 2.92392, 43.170157], [1.167104, 1.702961, 28.718011], [1.167104, 1.702961, 37.120261], [1.167104, 1.702961, 45.522511], [4.039104, 1.169039, 28.214429], [4.039104, 1.169039, 36.616679], [4.039104, 1.169039, 45.018929], [1.70466, 4.574961, 28.718011], [1.70466, 4.574961, 37.120261], [1.70466, 4.574961, 45.522511], [4.57666, 4.041039, 28.214429], [4.57666, 4.041039, 36.616679], [4.57666, 4.041039, 45.018929], [5.386742, 5.69208, 22.164532], [5.386742, 5.69208, 30.566782], [5.386742, 5.69208, 38.969032], [5.386742, 5.69208, 47.371282], [3.229022, 2.82008, 30.566782], [3.229022, 2.82008, 38.969032], [3.229022, 2.82008, 47.371282], [5.743882, 0.0, 24.265095], [5.743882, 0.0, 32.667345], [5.743882, 0.0, 41.069595], [2.871882, 2.872, 24.265095], [2.871882, 2.872, 32.667345], [2.871882, 2.872, 41.069595], [2.872, 2.872, 0.0], [5.743882, 0.0, 28.46622], [5.743882, 0.0, 36.86847], [5.743882, 0.0, 45.27072], [2.871882, 2.872, 28.46622], [2.871882, 2.872, 36.86847], [2.871882, 2.872, 45.27072], [2.863293, 5.642708, 26.365657], [2.863293, 5.642708, 34.767907], [2.863293, 5.642708, 43.170157], [0.008471, 2.770708, 26.365657], [0.008471, 2.770708, 34.767907], [0.008471, 2.770708, 43.170157], [2.880471, 0.101292, 22.164532], [2.880471, 0.101292, 30.566782], [2.880471, 0.101292, 38.969032], [2.880471, 0.101292, 47.371282], [5.735293, 2.973292, 30.566782], [5.735293, 2.973292, 38.969032], [5.735293, 2.973292, 47.371282]]}, "structure_after_relaxing_A": {"symbols": ["O", "O", "O", "O", "O", "O", "O", "O", "O", "O", "O", "O", "O", "O", "O", "O", "O", "O", "O", "O", "O", "O", "O", "O", "O", "O", "O", "O", "O", "O", "O", "O", "O", "Zr", "Zr", "Zr", "Ge", "Ge", "Ge", "Ge", "Ge", "Zr", "Zr", "Zr", "Ba", "Ba", "Ba", "Ba", "Ba", "Ba", "Ba", "Ba", "Ba", "Ba", "Ba", "O", "O", "O", "O", "O", "O", "O", "O", "O", "O", "O", "O", "O", "O", "O", "O", "O", "O", "O", "O", "O", "O", "O", "O", "O", "O", "O", "O", "O", "O", "O", "O", "O", "O", "O", "O", "O", "O", "O", "Zr", "Zr", "Zr", "Zr", "Zr", "Zr", "Zr", "Zr", "Zr", "Zr", "Zr", "Zr", "Zr", "Pb", "Pb", "Pb", "Pb", "Pb", "Pb", "Pb", "Pb", "Pb", "Pb", "Pb", "Pb", "Pb"], "cell": [[5.744, 0.0, 0.0], [0.0, 5.744, 0.0], [-0.000118, 0.0, 49.471845]], "positions": [[1.198509, 1.683634, 49.290208], [1.495689, 1.495737, 8.059821], [1.492028, 1.495535, 16.112204], [4.248224, 1.495734, 8.059842], [4.247378, 1.494412, 16.119658], [1.666288, 4.560637, 49.288355], [1.495689, 4.248266, 8.059818], [1.493873, 4.249303, 16.108684], [4.248224, 4.248263, 8.059839], [4.248352, 4.247541, 16.117189], [0.049514, 5.750243, 2.109502], [5.743965, 5.743996, 10.163701], [5.758475, 5.733594, 18.221305], [2.808229, 2.883006, 2.01103], [2.871928, 2.871996, 9.985874], [2.858048, 2.874328, 18.024603], [1.388445, 1.361999, 4.075188], [1.376203, 1.376266, 12.089757], [1.377715, 1.359803, 20.162152], [4.37846, 1.383575, 4.038829], [4.367668, 1.376263, 12.089736], [4.375704, 1.383116, 20.106266], [1.363109, 4.355693, 4.075534], [1.376203, 4.367737, 12.089753], [1.361213, 4.363021, 20.176142], [4.360519, 4.377159, 4.038767], [4.367668, 4.367734, 12.089733], [4.351732, 4.379334, 20.128455], [5.732534, 3.8e-05, 5.967461], [5.743906, 4e-06, 14.015789], [2.876938, 2.871946, 6.165025], [2.871943, 2.872004, 14.193616], [2.936036, 2.805686, 22.186658], [-0.014026, 0.026328, -0.053912], [5.743957, 0.0, 8.05983], [5.744595, -0.001251, 16.116833], [2.871957, 2.872, 8.05983], [2.869728, 2.872552, 16.111178], [5.750305, -0.001904, 4.040105], [5.743935, 0.0, 12.089745], [5.741171, 0.003514, 20.154755], [2.864566, 2.870233, 4.076516], [2.871935, 2.872, 12.089745], [2.876356, 2.876223, 20.127257], [2.87404, 5.736237, 2.074186], [2.871951, 5.743997, 10.07479], [2.869933, 5.745794, 18.131085], [5.73915, 2.864607, 2.073491], [5.743942, 2.871997, 10.074785], [5.743515, 2.87131, 18.117874], [2.873543, -0.000929, 6.066065], [2.87192, 3e-06, 14.1047], [5.741165, 2.871309, 6.065959], [5.743929, 2.872003, 14.104704], [5.759608, 2.884052, 22.128669], [1.165156, 1.697412, 24.271168], [1.167104, 1.702961, 32.415554], [1.171022, 1.701029, 40.798398], [4.047735, 1.147364, 24.308388], [4.039104, 1.169039, 32.919136], [4.04154, 1.173231, 41.300606], [4.064608, 1.208374, 0.039327], [1.736883, 4.584636, 24.039289], [1.70466, 4.574961, 32.415554], [1.700734, 4.572994, 40.799538], [4.599416, 4.015709, 24.393178], [4.57666, 4.041039, 32.919136], [4.574574, 4.045454, 41.300558], [4.549097, 4.080754, 0.034012], [0.296151, -0.182927, 26.352631], [0.357022, 0.05192, 34.767907], [0.348104, 0.050359, 43.137578], [2.600579, 3.07942, 26.384415], [2.514742, 2.92392, 34.767907], [2.524207, 2.908858, 43.130521], [1.170581, 1.707793, 28.645299], [1.167104, 1.702961, 37.120261], [1.151947, 1.721784, 45.441759], [4.032024, 1.164133, 28.238249], [4.039104, 1.169039, 36.616679], [4.018635, 1.143572, 45.009656], [1.722789, 4.599082, 28.704528], [1.70466, 4.574961, 37.120261], [1.722538, 4.5907, 45.443105], [4.607769, 4.017106, 28.30289], [4.57666, 4.041039, 36.616679], [4.600755, 4.019556, 45.015151], [5.63541, 5.754465, 22.083344], [5.410346, 5.669442, 30.563672], [5.386742, 5.69208, 38.969032], [5.437038, 5.678471, 47.313208], [3.218218, 2.86325, 30.573591], [3.229022, 2.82008, 38.969032], [3.196778, 2.789005, 47.284124], [5.766517, -0.007989, 24.231881], [5.743882, 0.0, 32.667345], [5.743049, 0.002388, 41.04885], [2.870485, 2.848876, 24.291162], [2.871882, 2.872, 32.667345], [2.873908, 2.875833, 41.043755], [2.876345, 2.900159, -0.108807], [5.72303, 0.023837, 28.465404], [5.743882, 0.0, 36.86847], [5.762684, 0.007558, 45.223333], [2.884042, 2.870419, 28.489529], [2.871882, 2.872, 36.86847], [2.857806, 2.880167, 45.204663], [2.772539, 5.592554, 26.338331], [2.863293, 5.642708, 34.767907], [2.866006, 5.662613, 43.140907], [0.022089, 2.945147, 26.364983], [0.008471, 2.770708, 34.767907], [0.010488, 2.778985, 43.141675], [2.943962, 0.037142, 22.100653], [2.864443, 0.060772, 30.561528], [2.880471, 0.101292, 38.969032], [2.941562, 0.152395, 47.322033], [5.71979, 3.006783, 30.554497], [5.735293, 2.973292, 38.969032], [5.684174, 3.024307, 47.321434]]}}, "run_times": ["r²SCAN relaxation of a strained layer in the DFT code, 4 runs (20 atoms): 44 to 60 s each on 16 vCPUs (AMD EPYC, Intel Xeon).", "r²SCAN bands and permittivity of a strained layer in the DFT code (20 atoms): 98 s on 16 vCPUs (Intel Xeon).", "r²SCAN, HSE06, dielectric-dependent hybrid and spin–orbit levels of a strained layer in the DFT code, 2 runs (20 atoms): 205 to 267 s each on 16 vCPUs (Intel Xeon).", "r²SCAN bands and permittivity of a strained layer in the DFT code (20 atoms): 759 s on 16 vCPUs (Intel Xeon).", "r²SCAN relaxation of the superlattice (120 atoms): 264 s on 16 vCPUs (AMD EPYC)."]}